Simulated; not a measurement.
{"formula": "LaRh2In", "space_group": "P4/mmm", "property": "relaxed structure and formation energy", "method": {"name": "r²SCAN", "program": "dft", "known_error": "On alloys and other crystals with few anions or none in our tests, it missed measured formation enthalpies by 0.05 eV per atom and volumes by 1.5% on average. Its competing phases and elements may have used any of our builds. Put on one zero, their energies agreed within 0.13 meV per atom in nine of ten, but about one magnetic run in fifty ended in another state."}, "notes": ["A learned potential took the relaxation's first steps, and DFT finished it. No distortion of lower symmetry was looked for, except any that an order of spins or orbitals brings, so the crystal may be unstable against one.", "The hull is built from a list of measured and predicted phases of these elements, in the same method. Most of those were relaxed by a learned potential and then loosely by DFT, which in a few left the potential's cell as it was.", "In our tests the cohesive energies of 22 transition metals missed by 0.4 eV per atom on average, and a compound carries its elements' errors in proportion.", "The states at the Fermi level are averaged over about 0.1 eV.", "The formation energy is relative to double hcp La, fcc Rh and tetragonal In."], "values": {"formation_energy_eV_per_atom": -0.649, "energy_above_hull_meV_per_atom": 88, "cohesive_energy_eV_per_atom": 4.95, "band_gap_eV": 0.0, "states_at_fermi_level_per_eV_per_atom": 0.23, "unenhanced_sommerfeld_coefficient_mJ_per_K2_per_mol_of_atoms": 0.53, "density_g_per_cm3": 9.83, "volume_Å3_per_atom": 19.41, "magnetic_order": "none", "dimensions_of_bonding": 3, "is_polar": false, "nearest_neighbours_Å": {"La–Rh": 2.94, "Rh–In": 2.94}, "neighbours": {"La": "8 Rh at 2.94 Å, 4 In at 3.26 Å and 2 La at 3.64 Å", "Rh": "4 La at 2.94 Å, 4 In at 2.94 Å and 4 Rh at 3.26 Å", "In": "8 Rh at 2.94 Å and 4 La at 3.26 Å"}, "shortest_distances_of_other_pairs_Å": {"In–In": 3.64}, "lowest_mixture_of_other_formulas": [{"formula": "La2Rh4In3", "space_group": "Cmce", "share_of_atoms": 0.75, "formation_energy_eV_per_atom": -0.739, "structure_is_from": "OQMD"}, {"formula": "LaRh2", "space_group": "Fd-3m", "share_of_atoms": 0.25, "formation_energy_eV_per_atom": -0.731, "structure_is_from": "the Materials Project"}], "energy_above_that_mixture_meV_per_atom": 88}, "structure": {"cell": {"a": 4.617, "c": 3.642}, "sites": [["La", "1a", 0, 0, 0], ["Rh", "2e", 0, 0.5, 0.5], ["In", "1c", 0.5, 0.5, 0]], "relaxed_in": "r²SCAN", "before_relaxation": {"source": "a calculated one from the Alexandria database", "space_group": "P4/mmm", "cell": {"a": 4.639, "c": 3.672}, "sites": [["La", "1a", 0, 0, 0], ["Rh", "2e", 0, 0.5, 0.5], ["In", "1c", 0.5, 0.5, 0]]}}, "notes_on_the_results": {"notes": ["Another structure of this formula, one built by analogy in space group Fm-3m, lies 20 meV per atom above the crystal.", "No lower state came from starting with parallel spins.", "Its electrons could fill whole bands, but these overlap the next by at least 1.06 eV."]}, "run_times": {"relaxation_and_ground_state": ["The learned potential PET-MAD, first guess at the structure, which DFT may not use (4 atoms): 12 s on 4 vCPUs (AMD EPYC).", "r²SCAN single point, 4 runs (4 atoms): from 3 s (384 k-points, light settings) to 8 s (384 k-points, spin-polarised, light settings) on 4 vCPUs (AMD EPYC), summing to 20 s.", "r²SCAN relaxation (4 atoms, 448 k-points, 5 steps): 9 s on 4 vCPUs (AMD EPYC).", "r²SCAN relaxation (4 atoms, 2,600 k-points, 5 steps): 10 s on 16 vCPUs (AMD EPYC).", "r²SCAN single point with band energies (4 atoms, 588 k-points, bands at 258 k-points): 8 s on 4 vCPUs (AMD EPYC).", "Together these used 5.9 vCPU-minutes."]}}